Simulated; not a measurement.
{"formula": "Hf4C2Sb", "space_group": "Cmcm", "property": "relaxed structure and formation energy", "method": {"name": "r²SCAN", "program": "dft", "known_error": "On alloys and other crystals with few anions or none in our tests, it missed measured formation enthalpies by 0.05 eV per atom and volumes by 1.5% on average. Its competing phases and elements may have used any of our builds. Put on one zero, their energies agreed within 0.13 meV per atom in nine of ten, but about one magnetic run in fifty ended in another state."}, "notes": ["A learned potential took the relaxation's first steps, and DFT finished it. No distortion of lower symmetry was looked for, except any that an order of spins or orbitals brings, so the crystal may be unstable against one.", "The values with spin–orbit coupling rest on a further run, with no atom moved. All the others leave it out.", "The hull is built from a list of measured and predicted phases of these elements, in the same method. Most of those were relaxed by a learned potential and then loosely by DFT, which in a few left the potential's cell as it was.", "In our tests the cohesive energies of 22 transition metals missed by 0.4 eV per atom on average, and a compound carries its elements' errors in proportion.", "The states at the Fermi level are averaged over about 0.1 eV.", "A label such as Hf1 counts that element's sites, in the structure's order.", "Our list of phases has no other structure of this formula, so none was compared."], "structure": {"cell": {"a": 3.486, "b": 11.24, "c": 11.826}, "sites": [["Hf", "4a", 0, 0, 0], ["Hf", "4c", 0, 0.4129, 0.25], ["Hf", "8f", 0, 0.2591, 0.6025], ["C", "8f", 0, 0.3654, 0.0615], ["Sb", "4c", 0, 0.1077, 0.25]], "relaxed_in": "r²SCAN", "before_relaxation": {"source": "a calculated one from the Alexandria database", "space_group": "Cmcm", "cell": {"a": 3.493, "b": 11.282, "c": 11.878}, "sites": [["Hf", "4a", 0, 0, 0], ["Hf", "4c", 0, 0.4125, 0.25], ["Hf", "8f", 0, 0.2585, 0.6023], ["C", "8f", 0, 0.3656, 0.0612], ["Sb", "4c", 0, 0.1079, 0.25]]}}, "values": {"formation_energy_eV_per_atom": -0.801, "energy_above_hull_meV_per_atom": 76, "cohesive_energy_eV_per_atom": 6.98, "band_gap_eV": 0.0, "states_at_fermi_level_per_eV_per_atom": 0.26, "unenhanced_sommerfeld_coefficient_mJ_per_K2_per_mol_of_atoms": 0.6, "density_g_per_cm3": 12.32, "volume_Å3_per_atom": 16.55, "magnetic_order": "none", "formation_energy_with_spin_orbit_eV_per_atom": -0.804, "band_gap_with_spin_orbit_eV": 0.0, "states_at_fermi_level_with_spin_orbit_per_eV_per_atom": 0.26, "dimensions_of_bonding": 3, "is_polar": false, "nearest_neighbours_Å": {"Hf–C": 2.28, "Hf–Sb": 2.8}, "neighbours": {"Hf1": "4 C at 2.42 Å, 12 Hf at 3.15 to 3.57 Å and 2 Sb at 3.19 Å", "Hf2": "2 C at 2.29 Å (153° apart), 3 Sb (2 at 2.80 and 1 at 3.43 Å) and 10 Hf (4 at 3.13, 2 at 3.49 and 4 at 3.57 Å)", "Hf3": "3 C (1 at 2.28 and 2 at 2.29 Å), 2 Sb at 2.89 Å and 10 Hf at 2.99 to 3.49 Å", "C": "6 Hf (1 at 2.28, 3 at 2.29 and 2 at 2.42 Å) [CHf₆ octahedron, angles 82 to 99°]", "Sb": "9 Hf at 2.80 to 3.43 Å"}, "shortest_distances_of_other_pairs_Å": {"Sb–Sb": 3.49}, "lowest_mixture_of_other_formulas": [{"formula": "Hf3CSb", "space_group": "Cmcm", "share_of_atoms": 0.536, "formation_energy_eV_per_atom": -0.791, "structure_is_from": "Alexandria"}, {"formula": "Hf6C5", "space_group": "C2/m", "share_of_atoms": 0.393, "formation_energy_eV_per_atom": -1.04, "structure_is_from": "Alexandria"}, {"formula": "HfSb", "space_group": "Cmcm", "share_of_atoms": 0.071, "formation_energy_eV_per_atom": -0.624, "structure_is_from": "the Materials Project"}], "energy_above_that_mixture_meV_per_atom": 76}, "notes_on_the_results": {"notes": ["Through its 4 C, Hf1 shares edges with 4 Hf, and corners with 12 Hf (Hf–C–Hf 94 to 174°). Through its 2 C, Hf2 shares corners with 10 Hf (Hf–C–Hf 86 to 162°). Through its 3 C, Hf3 shares edges with 3 Hf, and corners with 9 Hf (Hf–C–Hf 86 to 174°). That count leaves out Sb.", "The formation energy is relative to hcp Hf, graphite and rhombohedral Sb.", "No lower state came from starting with parallel spins.", "Its electrons could fill whole bands, but these overlap the next by at least 1.71 eV."]}, "run_times": {"relaxation_and_ground_state": ["The learned potential PET-MAD, first guess at the structure, which DFT may not use (14 atoms): 17 s on 4 vCPUs (Intel Xeon).", "r²SCAN single point, 2 runs (14 atoms): 24 s (180 k-points, light settings) and 52 s (48 k-points, spin-polarised) on 4 vCPUs (Intel Xeon).", "r²SCAN single point, 3 runs (14 atoms): from 20 s to 25 s (both of those: 180 k-points, spin-polarised, light settings) on 16 vCPUs, summing to 67 s.", "r²SCAN relaxation, 2 runs (14 atoms): 13 s (192 k-points, 5 steps) and 13 s (450 k-points, 4 steps) on 16 vCPUs.", "r²SCAN single point with band energies (14 atoms, 192 k-points, bands at 198 k-points): 29 s on 16 vCPUs (Intel Xeon).", "r²SCAN single point with density of states (14 atoms, 96 k-points, 768-point k-mesh for the density of states): 21 s on 16 vCPUs (Intel Xeon).", "r²SCAN+SOC single point with density of states (14 atoms, 96 k-points, 768-point k-mesh for the density of states): 88 s on 16 vCPUs (Intel Xeon).", "Together these used 68 vCPU-minutes."]}}